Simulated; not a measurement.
{"formula": "WCrRhIr", "space_group": "Pmmm", "property": "magnetic ground state among collinear orders", "method": {"name": "r²SCAN", "program": "dft", "known_error": "On metals of V to Ni other than oxides and halides in our tests, it told rightly whether a magnet has a net moment or is an antiferromagnet in 82 of 96, made strong magnets' net moments 14% too large on average, and gave moments to 13 of 22 that have no magnetic order. Its competing phases and elements may have used any of our builds. Put on one zero, their energies agreed within 0.13 meV per atom in nine of ten, but about one magnetic run in fifty ended in another state."}, "notes": ["The moments are spins alone, and a site's is that within a sphere whose radius is about 0.4 of its atom's shortest bond.", "The values with spin–orbit coupling rest on a further run, with no atom moved and the spins started along c. All the others leave it out.", "r²SCAN puts the magnetic metals Cr, Fe and Co too low in energy beside many of their compounds, so one that has been made can seem unstable, most of all where that element is among its competing phases.", "Plain r²SCAN's moments in the antiferromagnetic metals that we tested were about right where the measured ones are large, but 1 to 2 μB too high where those are about 2 μB or less. Plain r²SCAN also gives moments, small or large, to many metals that have no magnetic order."], "caution": "Some of these results are doubtful; see the notes after them.", "structure": {"cell": {"a": 3.781, "b": 3.83, "c": 3.863}, "sites": [["W", "1a", 0, 0, 0], ["Cr", "1g", 0, 0.5, 0.5], ["Rh", "1d", 0.5, 0, 0.5], ["Ir", "1f", 0.5, 0.5, 0]], "relaxed_in": "r²SCAN", "starting_structure": "a calculated one from the Alexandria database"}, "values": {"magnetic_order": "antiferromagnetic", "kind_of_order_is_decided_in_this_method": true, "net_moment_μB_per_formula_unit": 0.0, "site_moments_μB": {"Cr": [2.02, -2.02]}, "with_spin_orbit": {"sizes_of_spin_moments_μB": {"Cr": 2.03}}, "without_it_on_the_same_k_points": {"sizes_of_spin_moments_μB": {"Cr": 2.03}}, "list_of_orders": [{"order": "the ground state's order (spins opposed in all of the Cr–Cr pairs at 3.79 Å, all at 3.83 Å and all at 3.87 Å)", "energy_meV_per_magnetic_atom": -30}, {"order": "parallel spins", "energy_meV_per_magnetic_atom": 0}, {"order": "spins opposed in none of the Cr–Cr pairs at 3.79 Å, all at 3.83 Å and all at 3.87 Å", "energy_meV_per_magnetic_atom": 37}, {"order": "spins opposed in all of the Cr–Cr pairs at 3.79 Å, none at 3.83 Å and none at 3.87 Å", "energy_meV_per_magnetic_atom": 68}]}, "ground_state": {"method": "r²SCAN", "program": "dft", "energy_above_hull_meV_per_atom": 65}, "notes_on_the_results": {"notes": ["By their coarse meshes of k-points, the list's energies can be several meV off.", "Spins are opposed in all of the Cr–Cr pairs at 3.78 Å and in all at 3.83 Å. The spins form alternating (111) layers, 2.2 Å apart.", "This is the lowest state found from ten collinear starts. The list's distances and energies, per Cr, are from rougher runs with fewer k-points, on the structure relaxed from parallel spins. With the two compared states relaxed and with the full k-points, this state lies 30 meV per Cr below parallel spins. The list leaves out further states, from +74 up."]}}